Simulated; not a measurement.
{"series": "Core levels after adsorption of fluorinating gases on α-cristobalite SiO₂(101) with 4.9 single silanols per nm²", "what_changes": "the gas", "about": "These values are gathered from the members' own records, and the series may have further members that aren't given here. A pair of members is compared in the methods that have both. The methods disagree on it if two put it in opposite orders, each by more than any stated margin, and it's otherwise too close to tell if one is within that margin. Signs are counted likewise. A percentage is null where the mean size is within the margin. Agreement between methods doesn't show that they're right.", "quantities": [{"quantity": "F 1s binding energy from the clean face's vacuum level, in eV", "methods_and_checks": ["Plane-wave PAW DFT in VASP 6.6.1, as the difference of total energies with and without a core hole, corrected on a surface for the hole's periodic images. Each functional takes the same structure, which r²SCAN+rVV10 in our DFT code relaxed, mostly from a learned potential's proposal. Each element's binding energies are tied to one measured line, so the functionals' agreement on their size shows little, and it's their changes between members that test them. The runs have a frozen core, and on our test molecules r²SCAN's 2p shifts of Al, Si, P and S were on average 6 to 7% larger than all-electron PySCF's, by up to 0.6 eV, and some metals' were off by as large a share or more. A small shift whose initial- and final-state parts nearly cancel can be off by a larger one. A member with unlike atoms of an element gives the sort that its note names. Unless the quantity names an element, that atom can be of another element from one member to the next, as the one that binds comes first. Outside metals each face has its own zero, its vacuum level, so a change of binding energy between faces includes that of their potentials, and spectra wouldn't show it as it stands. Members can differ in their site and coverage, and their own records have the known errors."], "members": [{"member": "HF", "note": "1s of F in HF (which has no bond to the surface), bonded to H; its sort is unchecked against measurements", "r²SCAN": 692.52, "HSE06": 692.48, "PBEsol": 692.45}, {"member": "BrF3", "note": "1s of F in BrF3 (which has no bond to the surface), bonded to Br; the mean of 2 at 690.73 and 1 at 692.17 in r²SCAN; its own record has a doubt; its sort is unchecked against measurements. At least one line's energy was slow to settle, probably as electrons drifted into a level that the hole pulls down, so every functional's value may include some or all of that transfer. At least one line's values, but for PBEsol's, are from a second start, which stops sooner, with less transfer of electrons, and where a transfer is real the first may be the better.", "r²SCAN": 691.21, "HSE06": 691.19, "PBEsol": 691.2}, {"member": "IF5", "note": "1s of F in IF5 (which has no bond to the surface), bonded to I; the mean of 4 at 691.65 and 1 at 692.70 in r²SCAN; its own record has a doubt; its sort is unchecked against measurements. At least one line's energy was slow to settle, probably as electrons drifted into a level that the hole pulls down, so every functional's value may include some or all of that transfer.", "HSE06": 691.85, "PBEsol": 691.74}, {"member": "PF5", "note": "1s of F in PF5, bonded to P; its sort is unchecked against measurements", "r²SCAN": 693.08, "HSE06": 693.06, "PBEsol": 692.98}]}, {"quantity": "shift of the named atom's line from the free molecule's, in eV", "methods_and_checks": ["Plane-wave PAW DFT in VASP 6.6.1, as the difference of total energies with and without a core hole, corrected on a surface for the hole's periodic images. Each functional takes the same structure, which r²SCAN+rVV10 in our DFT code relaxed, mostly from a learned potential's proposal. Each element's binding energies are tied to one measured line, so the functionals' agreement on their size shows little, and it's their changes between members that test them. The runs have a frozen core, and on our test molecules r²SCAN's 2p shifts of Al, Si, P and S were on average 6 to 7% larger than all-electron PySCF's, by up to 0.6 eV, and some metals' were off by as large a share or more. A small shift whose initial- and final-state parts nearly cancel can be off by a larger one. A member with unlike atoms of an element gives the sort that its note names. Unless the quantity names an element, that atom can be of another element from one member to the next, as the one that binds comes first. Outside metals each face has its own zero, its vacuum level, so a change of binding energy between faces includes that of their potentials, and spectra wouldn't show it as it stands. Members can differ in their site and coverage, and their own records have the known errors."], "members": [{"member": "HF", "note": "1s of F in HF (which has no bond to the surface), bonded to H; counted from free HF's F bonded to H; its sort is unchecked against measurements", "r²SCAN": -1.79, "HSE06": -1.83, "PBEsol": -1.86}, {"member": "BrF3", "note": "3d5/2 of Br in BrF3 (which has no bond to the surface), bonded to 3 F; counted from free BrF3's Br bonded to 3 F; its own record has a doubt; its sort is unchecked against measurements. Its energy was slow to settle, probably as electrons drifted into a level that the hole pulls down, so every functional's value may include some or all of that transfer. Its values, but for PBEsol's, are from a second start, which stops sooner, with less transfer of electrons, and where a transfer is real the first may be the better.", "HSE06": -1.29, "PBEsol": -1.56}, {"member": "IF5", "note": "3d5/2 of I in IF5 (which has no bond to the surface), bonded to 5 F; counted from free IF5's I bonded to 5 F; its sort is unchecked against measurements", "r²SCAN": -1.09, "HSE06": -1.03, "PBEsol": -1.16}, {"member": "PF5", "note": "2p3/2 of P in PF5, bonded to 5 F, and to O of the surface; counted from free PF5's P bonded to 5 F; its sort is unchecked against measurements", "r²SCAN": -1.89, "HSE06": -1.87, "PBEsol": -1.91}]}]}